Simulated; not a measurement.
{"formula": "NaBiO2", "space_group": "C2/c", "property": "lattice thermal conductivity", "of": {"temperature_K": 600}, "method": {"name": "the phonons' Boltzmann equation with three-phonon, four-phonon and isotope scattering, and wave-like tunnelling between branches, on forces from r²SCAN", "program": "The DFT code, phono3py 4.13 and FourPhonon 1.3, with our own scripts for the force constants", "known_error": "In our tests near 300 K, some in PBEsol, crystals that were too anharmonic for this method or had imaginary modes came out at 0.3 to 4 times the measured value."}, "notes": ["Wavevectors q are in the reciprocal axes of the conventional cell.", "The vibrations are calculated without spin–orbit coupling, which can shift them with such heavy atoms.", "The remaining notes are on the crystal's structure and ground state.", "The gap in r²SCAN is typically 20 to 30% too narrow, by our tests."], "caution": "Some of these results are doubtful; see the notes after them.", "values": {"conductivity_W_per_m_K": null}, "structure": {"cell": {"a": 7.374, "b": 7.223, "c": 5.883, "beta": 127.64}, "sites": [["Na", "4e", 0, 0.1275, 0.25], ["Bi", "4e", 0, 0.6182, 0.25], ["O", "8f", 0.2114, 0.4237, 0.249]], "relaxed_in": "r²SCAN", "starting_structure": "a measured one from the Crystallography Open Database"}, "ground_state": {"method": "r²SCAN", "program": "dft", "energy_above_hull_meV_per_atom": 0, "magnetic_order": "none"}, "notes_on_the_results": {"notes": ["The conductivity isn't settled, since at 600 K the calculated widths of its phonons are on average 26.7% of their frequencies, counting none as over 100%, and we trust this perturbation theory only up to 8%. Without four-phonon scattering, whose calculated rates are unsure once they are so high, the mean width would be 11.1%. The fitted force constants give no imaginary phonon.", "The solution itself came to 1.01 W/(m K), as a mean over directions. That and the figures below may be far off, and count as no values. In our tests, crystals that were too anharmonic mostly came out at 0.4 to 0.9 times their measured conductivities, but CuI at 4 times. The force constants were fitted to the forces in 178 randomly displaced supercells, with Born charges found by perturbation theory with r²SCAN.", "By direction, the solution came to 0.98 W/(m K) along a, 0.68 along b and 1.34 along c, and its principal values are 0.68, 0.95 and 1.42. The lowest lies along b.", "The heat capacity is 2.57 MJ/(m³ K). In displacements as large as classical thermal motion's, the cubic forces are 29% of the harmonic ones. The strongest bonds set that figure, which says little of a loosely held atom. Over all the modes, most of which carry little heat, the phonons' widths are on average 26.7% of their frequencies, and would be 11.1% without four-phonon scattering. Four-phonon collisions make 31% of the scattering of those that carry the heat.", "Half of the heat is carried by phonons below 45 cm⁻¹, and nine tenths below 516, in a spectrum that reaches 594. Half is carried by free paths of over 2.8 nm, in modes that hold 1.8% of the heat capacity. Half is carried by phonons that are faster than 2.0 km/s, and half by those that live longer than 1.7 ps. These medians follow whichever modes still carry the heat, so more scattering can raise them. Those figures are of the mean over directions. In the worst one, half of the heat is carried by modes that hold 1.1% of the heat capacity, and the carriers' velocities have a median component that way of 1.6 km/s, and their lifetimes a median of 1.1 ps. In the best, those are 0.58%, 1.8 km/s and 2.5 ps.", "By frequency, in steps of 100 cm⁻¹ from zero, the shares of the heat are 65, 4, 6, 4, 11 and 12%. By branch, counted from the lowest at each wavevector, the first 6 carry 15, 25, 23, 2, 0 and 0%, and the other 18 together 35%.", "These are the 8 modes with the largest shares of the heat on this mesh of 1,134 wavevectors, each with its number of equivalent wavevectors, its frequency, speed and lifetime, and their joint share: branch 2 at q = (0, 0, 1/9), ×2, 20 cm⁻¹, 2.4 km/s, 21 ps, 2.5%; branch 2 at q = (0, 1/9, 0), ×2, 9 cm⁻¹, 1.8 km/s, 48 ps, 2.0%; branch 3 at q = (1/7, 1/9, 0), ×4, 34 cm⁻¹, 3.5 km/s, 4.9 ps, 2.0%; branch 3 at q = (1/7, 0, −1/9), ×2, 29 cm⁻¹, 4.1 km/s, 6.2 ps, 2.0%; branch 3 at q = (0, 1/9, 1/9), ×4, 36 cm⁻¹, 3.6 km/s, 4.8 ps, 2.0%; branch 3 at q = (0, 0, 1/9), ×2, 34 cm⁻¹, 4.0 km/s, 5.8 ps, 1.9%; branch 3 at q = (1/7, 1/9, −1/9), ×4, 30 cm⁻¹, 3.8 km/s, 4.3 ps, 1.9%; branch 3 at q = (1/7, 0, 0), ×2, 31 cm⁻¹, 3.7 km/s, 6.6 ps, 1.9%. The modes nearest Γ also stand for the longer waves that the mesh misses, so their shares, and those of the lowest frequencies, depend on the mesh. The four-phonon rates are sampled at random, so the lifetime and share of a mode that is scattered mostly that way can be far off.", "It would be 30% higher without four-phonon scattering, the same with one isotope of each element, and the same by relaxation times. Tunnelling between modes gives 42% of it, or 0.43 W/(m K), which is left out of the shares of the heat above. Our own correction for the longest sound waves, which phono3py's mesh samples poorly, gives 6% of the conductivity. In grains of 100 nm, whose walls scatter every phonon, it is 0.96 W/(m K), or 95% as much. That includes 0.43 W/(m K) of tunnelling, which was calculated again with the walls' scattering added to the modes' widths. Of the heat in those grains, tunnelling aside, half is carried below 51 cm⁻¹ and nine tenths below 521, and the lowest three branches carry 59%. With tunnelling, the conductivity within such a grain is 0.95 W/(m K) along a, 0.64 along b and 1.28 along c. Tunnelling isn't calculated again for the mean values without four-phonon scattering and with one isotope of each element, but is held at 0.43 W/(m K).", "By the fitted force constants, the lowest optical mode at Γ is 76 cm⁻¹, with 88% of its kinetic energy on Bi; and the lowest mode of the waves that double the cell, at q = (1/2, 1/2, 0), is 34 cm⁻¹, with 92% of its kinetic energy on Bi. Under 40 cm⁻¹ the fit can be off by tens of cm⁻¹, and can hide a weak instability. A mode can be low because its atoms are heavy, so these shares needn't show which atom is held most loosely.", "At 600 K its phonons are strongly damped. Heat then also shifts their frequencies, which is left out, and can change the value by a third or more.", "A separate calculation of its harmonic spectrum, by frozen waves, found no imaginary mode at its own wavevectors."]}, "run_times": {"this_property": ["Drawing of randomly displaced supercells: 2 s on 4 vCPUs (AMD EPYC).", "r²SCAN single point, 64 runs: from 7 s (40 atoms, 12 k-points) to 14 s (40 atoms, 24 k-points) on 16 vCPUs (AMD EPYC), summing to 11 min.", "r²SCAN single point, 118 runs: from 11 s (24 atoms, 16 k-points) to 29 s (32 atoms, 18 k-points) on 4 vCPUs (AMD EPYC), summing to 33 min.", "r²SCAN DFPT permittivity and Born charges with their ground state (8 atoms, 120 k-points, further k-points of its own for the field's response): 12 s on 16 vCPUs (AMD EPYC).", "phono3py and FourPhonon, phonon Boltzmann transport with three-phonon scattering and randomly sampled four-phonon processes, after a fit of force constants to given forces (8 atoms, 1,134 three-phonon q-points): 4.6 min on 16 vCPUs (Intel Xeon).", "Together these used 6.3 vCPU-hours."]}}